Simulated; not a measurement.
{"formula": "C6H5Cu2N5", "space_group": "P2_1/c", "property": "electric field gradients and quadrupole couplings", "method": {"name": "r²SCAN+rVV10", "program": "dft", "known_error": "In our tests on 74 crystals, 83 quadrupole couplings of various elements lay typically 10% from the measured ones, and within 25% four times in five, though small ones can be far off."}, "notes": ["The gradients are for atoms at rest. Vzz is the tensor's principal value of largest size. A coupling is the size of eQVzz/h, for the isotope's tabulated quadrupole moment Q (Stone, IAEA, INDC(NDS)-0833, 2021). A site's number counts its element's sites in the structure's order.", "Our tests had no ²H, and no ¹⁴N in a molecule. Where water or a CH₃, NH₃ or NH₄ group turns, a measured coupling is an average, and can be far smaller.", "The remaining notes are on the crystal's structure and ground state.", "The gap in r²SCAN+rVV10 is typically 20 to 30% too narrow, by our tests."], "caution": "Some of these results are doubtful; see the notes after them.", "structure": {"cell": {"a": 7.113, "b": 14.735, "c": 7.484, "beta": 92.36}, "sites": [["Cu", "4e", 0.0194, 0.0655, 0.0911], ["Cu", "4e", 0.4738, 0.0586, 0.6077], ["C", "4e", 0.0729, 0.7432, 0.9536], ["C", "4e", 0.1616, 0.0416, 0.8727], ["C", "4e", 0.1812, 0.6637, 0.935], ["C", "4e", 0.3242, 0.6731, 0.3616], ["C", "4e", 0.3388, 0.0466, 0.372], ["C", "4e", 0.4298, 0.7493, 0.8457], ["N", "4e", 0.1051, 0.239, 0.4923], ["N", "4e", 0.1456, 0.6749, 0.4137], ["N", "4e", 0.2089, 0.068, 0.2793], ["N", "4e", 0.2876, 0.0591, 0.7822], ["N", "4e", 0.3568, 0.6671, 0.8827], ["H", "4e", 0.1224, 0.5977, 0.9645], ["H", "4e", 0.1507, 0.1802, 0.4384], ["H", "4e", 0.1654, 0.2025, 0.9527], ["H", "4e", 0.382, 0.607, 0.3317], ["H", "4e", 0.4262, 0.2484, 0.1958]], "relaxed_in": "r²SCAN+rVV10", "starting_structure": "a measured one from the Crystallography Open Database"}, "values": {"sites": {"Cu1": {"Vzz_1e21_V_per_m2": 5.42, "asymmetry": 0.06, "Vzz_axis": "at 89° to its shortest bond (to N)", "isotope": "63Cu", "quadrupole_coupling_size_MHz": 28.8, "highest_NQR_line_MHz": 14.4}, "Cu2": {"Vzz_1e21_V_per_m2": 6.47, "asymmetry": 0.42, "Vzz_axis": "at 89° to its shortest bond (to N)", "isotope": "63Cu", "quadrupole_coupling_size_MHz": 34.4, "highest_NQR_line_MHz": 17.7}, "C1": {"Vzz_1e21_V_per_m2": 2.4, "asymmetry": 0.77}, "C2": {"Vzz_1e21_V_per_m2": -5.55, "asymmetry": 0.11}, "C3": {"Vzz_1e21_V_per_m2": -1.83, "asymmetry": 0.97}, "C4": {"Vzz_1e21_V_per_m2": 3.14, "asymmetry": 0.94}, "C5": {"Vzz_1e21_V_per_m2": -5.62, "asymmetry": 0.1}, "C6": {"Vzz_1e21_V_per_m2": -2.12, "asymmetry": 0.49}, "N1": {"Vzz_1e21_V_per_m2": -7.97, "asymmetry": 0.3, "isotope": "14N", "quadrupole_coupling_size_MHz": 3.94, "highest_NQR_line_MHz": 3.25}, "N2": {"Vzz_1e21_V_per_m2": -5.76, "asymmetry": 0.22, "isotope": "14N", "quadrupole_coupling_size_MHz": 2.85, "highest_NQR_line_MHz": 2.29}, "N3": {"Vzz_1e21_V_per_m2": -5.9, "asymmetry": 0.18, "isotope": "14N", "quadrupole_coupling_size_MHz": 2.91, "highest_NQR_line_MHz": 2.32}, "N4": {"Vzz_1e21_V_per_m2": -5.94, "asymmetry": 0.25, "isotope": "14N", "quadrupole_coupling_size_MHz": 2.94, "highest_NQR_line_MHz": 2.39}, "N5": {"Vzz_1e21_V_per_m2": -7.64, "asymmetry": 0.44, "isotope": "14N", "quadrupole_coupling_size_MHz": 3.78, "highest_NQR_line_MHz": 3.25}, "H1": {"Vzz_1e21_V_per_m2": 2.76, "asymmetry": 0.1, "isotope": "2H", "quadrupole_coupling_size_MHz": 0.19, "highest_NQR_line_MHz": 0.148}, "H2": {"Vzz_1e21_V_per_m2": 3.39, "asymmetry": 0.19, "isotope": "2H", "quadrupole_coupling_size_MHz": 0.234, "highest_NQR_line_MHz": 0.187}, "H3": {"Vzz_1e21_V_per_m2": 3.52, "asymmetry": 0.18, "isotope": "2H", "quadrupole_coupling_size_MHz": 0.243, "highest_NQR_line_MHz": 0.193}, "H4": {"Vzz_1e21_V_per_m2": 2.74, "asymmetry": 0.07, "isotope": "2H", "quadrupole_coupling_size_MHz": 0.189, "highest_NQR_line_MHz": 0.145}, "H5": {"Vzz_1e21_V_per_m2": 2.85, "asymmetry": 0.1, "isotope": "2H", "quadrupole_coupling_size_MHz": 0.197, "highest_NQR_line_MHz": 0.152}}}, "ground_state": {"method": "r²SCAN+rVV10", "program": "dft", "energy_above_hull_meV_per_atom": 219, "magnetic_order": "none"}, "notes_on_the_results": {"notes": ["By Löwdin's projections, Cu1's d orbitals hold 9.64 electrons, and dxy + dx²−y² − (dxz + dyz)/2 − dz² is +0.01, with z along the axis of Vzz; Cu2's d orbitals hold 9.63 electrons, and dxy + dx²−y² − (dxz + dyz)/2 − dz² is +0.04, with z along the axis of Vzz. These counts move charge from anions to cations, so they compare only between sites with like neighbours, and to about 0.03 electron. A positive imbalance makes Vzz more positive, but uneven p orbitals, which aren't counted, often outweigh it.", "Where the asymmetry is near 1, Vzz's sign and axis say little.", "The remaining notes are on the crystal's structure and ground state.", "Its volume ends 7% smaller and its cell's c ends 7% shorter than in the measured structure from which it began."]}, "run_times": {"this_property": ["r²SCAN+rVV10 single point with electric field gradients (72 atoms, 48 k-points): 46 s on 16 vCPUs (AMD EPYC).", "r²SCAN+rVV10 single point (72 atoms, 48 k-points): 73 s on 16 vCPUs (AMD EPYC).", "Together these used 32 vCPU-minutes."]}}